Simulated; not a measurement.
{"formula": "Pb5Ge3O11", "space_group": "P3", "property": "the elastic constants, and the bulk, shear and Young's moduli", "method": {"name": "small strains, starting from the crystal as relaxed in BEEF-vdW", "program": "VASP 6.6.1", "run_in": "BEEF-vdW", "as_run": ["VASP strained the relaxed crystal, in BEEF-vdW."], "in_general": "The cell is strained slightly along each independent direction, its atoms are relaxed, and the elastic constants are read from the stresses, in the ground state's own method and magnetic order. The moduli are Hill's means for a dense polycrystal at 0 K. They say how a perfect crystal gives at first, and nothing of when it yields or breaks. Our DFT code, VASP or ABINIT gives the forces and stresses, and our own scripts fit the constants to them. Outside our DFT code they also relax the atoms, and they correct VASP's stress for its cutoff."}, "notes": ["VASP strained the relaxed crystal, in BEEF-vdW."], "structure": {"cell": {"a": 10.512, "c": 11.006}, "sites": [["Pb", "1a", 0, 0, 0], ["Pb", "1a", 0, 0, 0.3248], ["Pb", "1a", 0, 0, 0.6444], ["Pb", "1b", "1/3", "2/3", 0.3275], ["Pb", "1b", "1/3", "2/3", 0.6658], ["Pb", "1b", "1/3", "2/3", 0.9883], ["Pb", "3d", 0.392, 0.0567, 0.5112], ["Pb", "3d", 0.4031, 0.0738, 0.1404], ["Pb", "3d", 0.405, 0.3359, 0.8507], ["Ge", "3d", 0.055, 0.7142, 0.1706], ["Ge", "3d", 0.0505, 0.3252, 0.8307], ["Ge", "3d", 0.0609, 0.7062, 0.4713], ["O", "3d", 0.0234, 0.6212, 0.3187], ["O", "3d", 0.0848, 0.8405, 0.8681], ["O", "3d", 0.1525, 0.521, 0.8289], ["O", "3d", 0.1767, 0.4259, 0.1553], ["O", "3d", 0.1712, 0.1655, 0.4849], ["O", "3d", 0.1916, 0.1475, 0.1625], ["O", "3d", 0.2002, 0.4591, 0.4787], ["O", "3d", 0.2867, 0.0412, 0.6923], ["O", "3d", 0.3602, 0.0958, 0.9398], ["O", "3d", 0.4313, 0.4165, 0.0625], ["O", "3d", 0.4376, 0.4229, 0.5786]], "relaxed_in": "BEEF-vdW", "starting_structure": "a measured one from the Crystallography Open Database"}, "values": {"bulk_modulus_in_GPa": 31, "shear_modulus_in_GPa": 19, "Young's_modulus_in_GPa": 48}, "notes_on_the_results": {"notes": ["Elastic constants in GPa (atoms relaxed under strains of about 1%, x along a and y in the plane of a and b): C₁₁ = 60.3, C₁₂ = 22.8, C₁₃ = 11.4, C₃₃ = 65.6, C₄₄ = 16.8, C₁₄ = 0.3, C₁₅ = −1.5.", "A polycrystal, by Hill's mean: bulk modulus 30.8 GPa, shear modulus 19.4 GPa, Young's modulus 48.1 GPa, Poisson's ratio 0.24."]}, "run_times": {"this_calculation": ["The learned potential PET-OMat, finite-difference Hessian to precondition DFT's relaxation, 5 runs (57 atoms): 25 to 63 s each on 4 vCPUs (AMD EPYC), summing to 4.3 min.", "VASP, BEEF-vdW relaxation in a fixed cell for the elastic constants, 5 runs (57 atoms, 18 k-points): from 27 min (2 steps) to 2.2 h (7 steps) on 32 vCPUs, summing to 7.0 h.", "Together these used 223 vCPU-hours."]}}